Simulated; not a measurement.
{"formula": "Ba2Pd(PO4)2", "space_group": "C2/m", "property": "elastic stiffness", "method": {"name": "r²SCAN, from the stresses under strains of about 1% with the atoms relaxed, at 0 K", "program": "dft", "known_error": "In our tests of r²SCAN on semiconductors and insulators without moments, the bulk modulus was typically 6% from the measured one (167 crystals), and the shear modulus 4%, mostly too high (57)."}, "notes": ["The constants are the independent ones, in Voigt's notation, with x along a and y in the plane of a and b.", "The first three moduli are a polycrystal's, as Hill's means of Reuss's and Voigt's bounds, and they give the sound speeds and the Debye temperature. The hydrostatic bulk modulus is a single crystal's, in the limit of zero pressure. The minimum conductivity is Cahill's estimate of what vibrations alone would carry in the same solid fully disordered, at high temperature, and isn't the crystal's.", "An elastically stable crystal can still have unstable vibrations.", "The remaining notes are on the crystal's structure and ground state.", "In our tests on compounds of Rh, Ir, Pd, Pt or Au with oxygen or a halogen, the gap in r²SCAN was typically 30 to 50% narrower than HSE06's, which may itself be too wide."], "caution": "Some of these results are doubtful; see the notes after them.", "values": {"bulk_modulus_GPa": 66.5, "shear_modulus_GPa": 25.2, "young_modulus_GPa": 67.2, "poisson_ratio": 0.33, "elastically_stable": true, "elastic_constants_GPa": {"C11": 112, "C12": 51.9, "C13": 38.1, "C22": 156, "C23": 31.8, "C33": 99.6, "C44": 16.2, "C55": 26.4, "C66": 21.8, "C15": 1.0, "C25": 7.8, "C35": -5.9, "C46": 9.6}, "density_g_per_cm3": 4.46, "hydrostatic_bulk_modulus_GPa": 65.0, "bulk_modulus_bounds_GPa": [65.0, 68.0], "shear_modulus_bounds_GPa": [21.2, 29.3], "universal_anisotropy_index": 2.0, "bulk_over_shear_modulus": 2.64, "young_moduli_along_x_y_z_GPa": [86.6, 127, 83.2], "linear_compressibilities_along_x_y_z_per_TPa": [4.99, 3.27, 7.11], "longitudinal_sound_speed_km_per_s": 4.74, "transverse_sound_speed_km_per_s": 2.38, "mean_sound_speed_km_per_s": 2.67, "debye_temperature_K": 313, "minimum_lattice_thermal_conductivity_W_per_m_K": 0.82}, "structure": {"cell": {"a": 12.248, "b": 5.196, "c": 6.909, "beta": 104.83}, "sites": [["Ba", "4i", 0.3283, 0, 0.2867], ["Pd", "2a", 0, 0, 0], ["P", "4i", 0.3644, 0, 0.7949], ["O", "4i", 0.2446, 0, 0.6554], ["O", "4i", 0.453, 0, 0.6777], ["O", "8j", 0.1274, 0.2598, 0.0648]], "relaxed_in": "r²SCAN", "starting_structure": "a calculated one, made by putting other elements into a structure from the Materials Project or the Crystallography Open Database and relaxing it with the learned potential PET-OMat"}, "ground_state": {"method": "r²SCAN", "program": "dft", "energy_above_hull_meV_per_atom": 6, "magnetic_order": "none"}, "notes_on_the_results": {"notes": ["The crystal is so anisotropic that its polycrystal's shear modulus, and what follows from that, is only a rough guide."]}, "run_times": {"this_property": ["r²SCAN relaxation in a fixed cell for the elastic constants, 9 runs (13 atoms, 96 k-points): from 10 s (3 steps) to 24 s (5 steps) on 16 vCPUs (AMD EPYC), summing to 2.6 min."]}}